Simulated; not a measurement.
{"step": "TiBr3* → TiBr2* + Br*", "face": "C49-TiSi₂(021)", "about": "Part of a network of reactions for the thermal atomic layer deposition of TiSi2 on itself. The slab was cut from the crystal at rev-vdW-DF2's lattice (a = 3.537, b = 13.585, c = 3.572 Å), and is 8.6 Å thick, with its lowest 56% of atoms held and Si outermost. In rev-vdW-DF2 it had the lowest surface energy, by only 0.1%, of 34 endings of 9 low-index faces that aren't polar, each in its smallest cell, at chemical potentials midway between those of the film's equilibria with its two neighbouring solids. In rev-vdW-DF2's tests of this slab with Cl, CO and an adatom, a finer k-mesh than the energies' moved an energy of adsorption by up to 0.010 eV (0.7%), a wider cell (where the site was the same) by 0.01 eV (0.8%), and more held layers by 0.04 eV (3.3%), where the percentages are of those energies' mean size. By rev-vdW-DF2's static energies this ending would take up more Si even at the film's Si-poor limit, so a lone fragment here binds to a face that would probably be partly covered. The solid TiSi2 of a cycle's reactions is the usual form, against which this one's static energy is -0.015 eV an atom in rev-vdW-DF2. The film is taken to be this form of the crystal, though it may grow in another, or be amorphous.", "method": "Plane-wave PAW DFT in our DFT code. rev-vdW-DF2 made the structures and vibrations, from starts that learned potentials proposed, and r²SCAN+rVV10, optB88-vdW and RPBE are single points on those structures. optB88-vdW is close kin to rev-vdW-DF2, so their agreement shows little, and RPBE has no dispersion, so it binds large fragments too weakly. A star marks what is adsorbed. Each fragment is alone in its cell on a clean face, where a film that grows is crowded and rough. Energies are electronic, with no zero-point energy unless they say so. The slab is Ti30Si60, with its lowest 50 atoms held, in a cell of 1.36 nm² by 25 Å, with a dipole correction. Its k-mesh is 2×2 shifted for structures and 3×3 for energies, which are extrapolated from a Gaussian smearing of 0.2 eV. Each energy had a search for lower electronic states. rev-vdW-DF2's also tested for a magnet, and the other methods have spin only where it found one. Wavenumbers are with the slab held still, so by the reduced mass the stretch of a bond to one of its atoms is too low, by up to about half where that atom is much the lighter. Reactants and products are each at their lowest found, and apart, from runs that aren't among those timed here. Atoms count as bonded within 1.22 times the sum of their covalent radii plus 0.1 Å, and hollows of different stacking aren't told apart.", "search": "The learned potential PET-MAD began 18 scans and 40 guesses with the bonds half made, and refined the lowest, which it also tried at 24 other places. Another learned potential climbed from 32 copies of the lowest tops. DFT tried 4 of the lowest paths, and a lower one may exist. Moves between sites and conformers are taken to be faster than the step. One calculator jumped between all these structures, which is the likely cause of any warning on its trajectory's energy.", "known_errors": ["Against 15 barriers of small molecules on Ru, Rh, Ir and NiAl, derived from measurements (three are those of functionals that match molecular beams, one of them RPBE), the mean absolute error was 0.41 eV (46% of the mean size) in rev-vdW-DF2, 0.50 (55%) in r²SCAN+rVV10, 0.35 (39%) in optB88-vdW and 0.16 (18%) in RPBE. On average rev-vdW-DF2 put the 7 from the gas 0.56 eV (77%) too low, the 5 splittings on the surface 0.29 eV (31%) too low and the 3 recombinations 0.28 eV (22%) too high. In rev-vdW-DF2, 29 differences between them of over 0.2 eV (0.87 on average) were 58% off, and 86% had the right sign. So rev-vdW-DF2 missed our pass mark (0.2 eV and 25%, with differences under 50% off and 85% right in sign). RPBE met it. Trends between faces are barely tested. No measured case had a halogen, a precursor or a large ligand, or was on Mo or a silicide.", "In all 26 whole reactions that were checked against tabulated enthalpies (of metal halides, carbonyls and RuO₄), all four methods put the way from the gaseous precursor to the film too far uphill, by a mean 1.6 to 1.9 eV a molecule (47% to 57% of the mean size). Their spread doesn't show this error, and how it's shared among the steps is unknown.", "A random 162 steps were searched again on PET-MAD alone, about three times as hard and from another seed. In rev-vdW-DF2 its top was over 0.1 eV lower (about 14% of a typical barrier) in 24, and that much higher in 11. Only 10 of the lower ones were converged saddles that lead to the products, and those were at most 0.5 eV lower.", "As a test of the program alone, VASP made r²SCAN+rVV10 single points on the same structures for 1099 steps of smaller fragments without spin. Its barriers differed from our DFT code's by a mean 0.004 eV (0.6% of their mean size), and by at most 0.03."], "outcome": "The top is a saddle that was converged on DFT's forces, with a negative curvature along its mode. DFT relaxations from its two sides gave the structures before and after it. Those could stop at 0.05 eV/Å, so either may be a shelf and no true minimum.", "top_above_the_reactants_eV": {"rev-vdW-DF2": 0.49, "r²SCAN+rVV10": 0.59, "optB88-vdW": 0.59, "RPBE": 0.17, "range": "0.42 eV, 91% of their mean size (0.10 eV without RPBE)"}, "reaction_energy_eV": {"rev-vdW-DF2": -0.2, "r²SCAN+rVV10": -0.24, "optB88-vdW": -0.06, "RPBE": -0.42, "range": "0.36 eV, 157% of their mean size (0.18 eV without RPBE)", "signs": "agree"}, "rates": {"about": "By transition-state theory, at kT/h over the highest in free energy of the top and the two sides, with no tunnelling, diffusion or count of equivalent paths. Where two fragments meet, a constant is per site, and is to be multiplied by both coverages. The adsorbate's atoms vibrate harmonically on a rigid slab, with imaginary modes and those under 50 cm⁻¹ raised to that, which understates the entropy of what is loosely bound.", "°C": [200, 300, 400], "forward": {"rev-vdW-DF2_zero_point_change_to_the_top_eV": -0.02, "rev-vdW-DF2_prefactor_over_the_top_at_300_°C_per_s": "9.2e+12", "log10_rate_constant_per_s": {"rev-vdW-DF2": [7.9, 8.8, 9.4], "r²SCAN+rVV10": [6.8, 7.9, 8.7], "optB88-vdW": [6.9, 8.0, 8.7], "RPBE": [11.4, 11.7, 11.9], "range": [4.6, 3.8, 3.2], "range_without_RPBE": [1.1, 0.9, 0.7]}}, "backward": {"rev-vdW-DF2_zero_point_change_to_the_top_eV": -0.01, "rev-vdW-DF2_prefactor_over_the_top_at_300_°C_per_s": "3.1e+12", "log10_rate_constant_per_s": {"rev-vdW-DF2": [5.1, 6.4, 7.3], "r²SCAN+rVV10": [3.7, 5.2, 6.3], "optB88-vdW": [5.6, 6.8, 7.7], "RPBE": [6.4, 7.4, 8.2], "range": [2.7, 2.2, 1.9], "range_without_RPBE": [1.9, 1.6, 1.4]}}}, "in_rev-vdW-DF2": {"apart": {"TiBr3*": "Ti to 2 Si and 2 Ti; Br to 2 Ti (×2)", "TiBr2*": "Ti to 3 Si and 3 Ti; Br to 1 Ti", "Br*": "Br to 1 Si and 1 Ti"}, "along_the_path": {"before": {"eV_against_the_top_on_the_structures_mesh": -0.02, "parting_Ti1–Br4_Å": 2.77, "bonded": "Ti to 4 Si and 2 Ti; Br to 1 Ti; Br to 1 Si"}, "top": {"eV_against_the_top_on_the_structures_mesh": 0.0, "parting_Ti1–Br4_Å": 3.22, "bonded": "Ti to 4 Si and 2 Ti; Br to 1 Ti; Br to 1 Si"}, "after": {"eV_against_the_top_on_the_structures_mesh": -0.14, "parting_Ti1–Br4_Å": 4.4, "bonded": "Ti to 3 Si and 2 Ti; Br to 1 Ti; Br to 1 Si"}}, "at_the_top": {"bonds_to_the_slab_Å": {"Ti1–Si(s)": [2.51, 2.62, 2.83, 3.07], "Ti1–Ti(s)": [2.92, 3.12], "Br3–Ti(s)": [2.8], "Br4–Si(s)": [2.36]}, "own_bonds_Å": {"Ti1–Br2": 2.39, "Ti1–Br3": 2.53}, "bader_charge_e": -0.26, "bader_charges_e": {"Ti1": 1.37, "Br2": -0.51, "Br3": -0.53, "Br4": -0.59}, "work_function_eV": {"clean": 4.95, "with_it": 5.34}, "d_band_centre_of_the_bonded_atoms_when_clean_eV": 1.01, "largest_move_of_a_slab_atom_Å": 0.25, "wavenumbers_cm-1": "33i 30 42 46 78 92 102 114 156 180 229 302", "structure_Å": "Ti1 0.00 0.00 0.94; Br2 -0.40 -1.41 2.83; Br3 -1.12 2.14 1.70; Br4 2.30 1.69 2.43; Si(s) -0.18 -0.40 -1.86; Ti(s) 2.35 -0.20 -1.10; Ti(s) -0.34 2.17 -0.99; Si(s) 0.73 -2.18 -0.32; Si(s) -2.16 0.03 -0.33; Si(s) 2.08 2.11 0.12"}}, "doubts": ["Some of these results are doubtful; see the notes after them."], "notes_on_the_results": {"doubts": ["TiBr3* moves an atom of the slab by 1.33 Å, so it doesn't simply lie on the face as that was cut."]}, "run_times": ["a search for a fragment's poses with the learned potential PET-MAD (94 atoms): 415 s on 16 vCPUs (AMD EPYC).", "a search for a step's saddles with the learned potential PET-MAD (94 atoms): 438 s on 16 vCPUs (AMD EPYC).", "rev-vdW-DF2 search for a saddle and its ends in our DFT code, with the learned potential PET-MAD choosing the steps, 2 runs (94 atoms): 337 to 1,483 s each on 16 vCPUs (AMD EPYC, Intel Xeon).", "rev-vdW-DF2 relaxation of a slab in our DFT code (90 atoms): 52 s on 16 vCPUs (Intel Xeon).", "rev-vdW-DF2 single point on a slab in our DFT code, with a search for lower electronic states, 3 runs (90 to 94 atoms): 31 to 295 s each on 16 vCPUs (AMD EPYC, Intel Xeon).", "r²SCAN+rVV10 single point on a slab in our DFT code, with a search for lower electronic states, 2 runs (90 to 94 atoms): 119 to 178 s each on 16 vCPUs (AMD EPYC).", "optB88-vdW single point on a slab in our DFT code, with a search for lower electronic states, 2 runs (90 to 94 atoms): 33 to 87 s each on 16 vCPUs (AMD EPYC, Intel Xeon).", "RPBE single point on a slab in our DFT code, with a search for lower electronic states, 2 runs (90 to 94 atoms): 29 to 44 s each on 16 vCPUs (AMD EPYC).", "searches for saddles and their ends with a learned potential, and not DFT (94 atoms): 17 s on one shared H100.", "rev-vdW-DF2 force constants of an adsorbate by finite differences in our DFT code (94 atoms): 289 s on 16 vCPUs (AMD EPYC)."]}